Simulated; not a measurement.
{"formula": "ZnS", "space_group": "P3m1", "property": "band gap", "method": {"name": "HSE06, without phonons or spin–orbit coupling, but for the values that name the coupling", "program": "dft", "known_error": "In our tests on 150 semiconductors to which it gave 1 to 4 eV, HSE06 missed the measured gap by 0.3 eV on average, and was up to about 1 eV too narrow in ionic ones."}, "values": {"band_gap_eV": 3.39, "gap_type": "direct", "valence_top_at": "Γ", "conduction_bottom_at": "Γ", "least_direct_gap_eV": 3.39, "band_gap_with_spin_orbit_eV": 3.38}, "measured": ["Measured on ZnS (cubic, F-43m): band gap 3.67 eV (298 K).", "Measured on ZnS (zincblende, F-43m): band gap 3.68 eV (300 K).", "Measured on ZnS (sphalerite, F-43m): band gap 3.6 eV.", "Measured on ZnS (sphalerite, F-43m): band gap 3.6 eV (at Γ).", "Measured on ZnS (phase not stated): band gap 3.68 eV (300 K, direct).", "Measured on ZnS (sphalerite, F-43m): band gap 3.7 eV (0 K)."], "structure": {"cell": {"a": 3.81, "c": 56.066}, "sites": [["Zn", "1a", 0, 0, 0], ["Zn", "1a", 0, 0, 0.1112], ["Zn", "1a", 0, 0, 0.2223], ["Zn", "1a", 0, 0, 0.3335], ["Zn", "1a", 0, 0, 0.4446], ["Zn", "1a", 0, 0, 0.5558], ["Zn", "1a", 0, 0, 0.667], ["Zn", "1a", 0, 0, 0.8335], ["Zn", "1b", "1/3", "2/3", 0.0556], ["Zn", "1b", "1/3", "2/3", 0.2779], ["Zn", "1b", "1/3", "2/3", 0.5002], ["Zn", "1b", "1/3", "2/3", 0.7225], ["Zn", "1b", "1/3", "2/3", 0.889], ["Zn", "1c", "2/3", "1/3", 0.1667], ["Zn", "1c", "2/3", "1/3", 0.389], ["Zn", "1c", "2/3", "1/3", 0.6114], ["Zn", "1c", "2/3", "1/3", 0.778], ["Zn", "1c", "2/3", "1/3", 0.9445], ["S", "1a", 0, 0, 0.0416], ["S", "1a", 0, 0, 0.1528], ["S", "1a", 0, 0, 0.2639], ["S", "1a", 0, 0, 0.3751], ["S", "1a", 0, 0, 0.4862], ["S", "1a", 0, 0, 0.5974], ["S", "1a", 0, 0, 0.7086], ["S", "1a", 0, 0, 0.8751], ["S", "1b", "1/3", "2/3", 0.0973], ["S", "1b", "1/3", "2/3", 0.3196], ["S", "1b", "1/3", "2/3", 0.5419], ["S", "1b", "1/3", "2/3", 0.7641], ["S", "1b", "1/3", "2/3", 0.9306], ["S", "1c", "2/3", "1/3", 0.2084], ["S", "1c", "2/3", "1/3", 0.4307], ["S", "1c", "2/3", "1/3", 0.6531], ["S", "1c", "2/3", "1/3", 0.8196], ["S", "1c", "2/3", "1/3", 0.9861]], "relaxed_in": "r²SCAN", "starting_structure": "a calculated one from the Materials Project"}, "ground_state": {"method": "r²SCAN", "program": "dft", "energy_above_hull_meV_per_atom": 0, "band_gap_eV": 2.72, "magnetic_order": "none"}, "notes_on_the_results": {"notes": ["The gap with spin–orbit coupling is HSE06's, less the 0.01 eV that the coupling takes from the gap in r²SCAN on this structure."]}, "run_times": {"this_property": ["HSE06 single point with band energies (36 atoms, 36 k-points, bands at 1 k-point): 55 s on 32 vCPUs (AMD EPYC).", "r²SCAN+SOC single point with band energies (36 atoms, 36 k-points, with a search for the band edges over many further k-points): 2.8 min on 16 vCPUs (AMD EPYC).", "Together these used 73 vCPU-minutes.", "Of these, the runs added for a study of the band edges with spin–orbit coupling (methods run: r²SCAN+SOC) used 44 vCPU-minutes.", "A calculation may also rest on runs that weren't added for it."]}}